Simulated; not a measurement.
{"formula": "LiEu2(CN2)I3", "space_group": "Fd-3m", "property": "refractive index and optical absorption", "method": {"name": "r²SCAN by independent particles, moved to HSE06's gap, without excitons, local fields, phonons or spin–orbit coupling", "program": "dft", "known_error": "We have no test on magnets, and in our tests on 54 other crystals with direct gaps over 1.2 eV, it missed the refractive index measured below the gap by 3% on average."}, "notes": ["Spin–orbit coupling, which is left out, narrows the band gap by an estimated 0.28 eV, and may move the onsets by as much.", "The onsets share the error of HSE06's gap. In our tests on three rock-salt chalcogenides of divalent europium, HSE06's gap was 1 to 1.5 eV narrower than the measured one, and we have no test on its other compounds.", "The remaining notes are on the crystal's structure and ground state.", "r²SCAN can make the volume of a compound of divalent Eu 5% too small.", "r²SCAN puts europium's filled 4f states too high, so the real gap may be much wider than r²SCAN's.", "With spin–orbit coupling a gap in r²SCAN is usually too narrow, so it needn't be nearer the real one than the gap without.", "r²SCAN can choose the wrong magnetic order, or give one to a crystal that really has none."], "caution": "Some of these results are doubtful; see the notes after them.", "structure": {"origin_choice": 2, "cell": {"a": 15.193}, "sites": [["Li", "16c", 0, 0, 0], ["Eu", "32e", 0.283, 0.283, 0.283], ["C", "16d", 0.5, 0.5, 0.5], ["N", "32e", 0.4532, 0.4532, 0.4532], ["I", "48f", 0.3246, 0.125, 0.125]], "relaxed_in": "r²SCAN", "starting_structure": "a measured one from the Crystallography Open Database"}, "values": {"refractive_index_at_long_wavelengths": 2.01, "electronic_permittivity": 4.03, "refractive_index_at_589_nm": 2.07, "abbe_number": 21, "onset_of_direct_absorption_at_1_per_μm_eV": 3.31, "onset_above_band_gap_eV": 0.04, "onset_of_direct_absorption_at_10_per_μm_eV": 3.79, "direct_absorption_at_589_nm_per_μm": 0, "efficiency_of_an_ideal_solar_cell_0.5_μm_thick_by_direct_absorption_percent": 2.2}, "ground_state": {"method": "r²SCAN", "program": "dft", "energy_above_hull_meV_per_atom": 0, "magnetic_order": "ferromagnetic"}, "notes_on_the_results": {"notes": ["Every transition is moved up by 2.02 eV, which makes the least direct gap 3.28 eV, as in HSE06. The band gap in HSE06 is 3.26 eV, and without phonons nothing is absorbed between the two.", "The transition across r²SCAN's least direct gap, at Γ, is weak: its Kane energy 2|p|²/m is 0.29 eV, as a mean over polarisations. Several states lie at each end, and the Kane energy is summed over those at one end. The first transition at that point whose mean Kane energy is 1 eV or more lies 2.84 eV higher.", "Up to 10 eV, the mean ε₂, smoothed by 0.1 eV, has peaks of 1.4 at 3.9 eV and 9.5 at 8.3 eV.", "The shift exceeds the gap that it corrects, so the strength of the absorption near the edge is uncertain. Where that absorption is strong, the index is uncertain too, even at long wavelengths. In a magnet one shift for all transitions is crude, and those within an ion's own shell, which colour many such crystals, are missing. If p, d or f levels of I form a band edge, spin–orbit coupling mixes them, which can brighten a weak or forbidden transition, though not one that parity forbids. r²SCAN misplaces the f levels of Eu, so the transitions from or to them are unreliable.", "The remaining notes are on the crystal's structure and ground state.", "The competing phase LiI in space group P6_3mc has its ions in tetrahedra, and isn't the usual form, which is rock salt.", "The ground state's band edges weren't searched for again with spin–orbit coupling, so its gap with that may be too wide."]}, "run_times": {"this_property": ["HSE06 single point with band energies (36 atoms, 2×2×2 k-mesh, bands at 1 k-point, spin-polarised): 50 s on 32 vCPUs (AMD EPYC).", "r²SCAN single point with independent-particle optics (36 atoms, 4×4×4 k-mesh, 488 bands, k·p interpolation between the k-points, spin-polarised): 2.4 min on 16 vCPUs (AMD EPYC).", "r²SCAN single point with independent-particle optics (36 atoms, 4×4×4 k-mesh, 1 k-point for the optics, 149 empty bands, spin-polarised): 1.7 min on 16 vCPUs (AMD EPYC).", "Together these used 93 vCPU-minutes."]}}